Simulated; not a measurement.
{"formula": "Sr4Th3UN8", "space_group": "R-3m", "property": "relaxed structure and formation energy", "method": {"name": "r²SCAN", "program": "dft", "known_error": "On compounds of Pa to Cm in our tests, with or without rVV10, it missed over 50 measured formation enthalpies by 0.07 to 0.08 eV per atom and 147 volumes by 2.2% on average. Its competing phases and elements may have used any of our builds. Put on one zero, their energies agreed within 0.13 meV per atom in nine of ten, but about one magnetic run in fifty ended in another state."}, "notes": ["A learned potential took the relaxation's first steps, and DFT finished it. No distortion of lower symmetry was looked for, except any that an order of spins or orbitals brings, so the crystal may be unstable against one.", "The values with spin–orbit coupling rest on a further run, with no atom moved and the spins started along c. All the others leave it out. With Pa to Cm we haven't tested the coupling's effect on the formation energy against measurement, and it can differ much between functionals and between programs.", "The hull is built from a list of measured and predicted phases of these elements, in the same method. Most of those were relaxed by a learned potential and then loosely by DFT, which in a few left the potential's cell as it was.", "In our tests the cohesive energies of Th to Cm missed by up to 1 eV per atom.", "The states at the Fermi level are averaged over about 0.1 eV.", "A label such as Sr1 counts that element's sites, in the structure's order.", "The formation energy is relative to fcc Sr (ferromagnetic in r²SCAN, unlike the real metal; the moments lower that metal by about 8 meV per Sr atom), fcc Th, α-U and N₂ molecules.", "Our list of phases has no other structure of this formula, so none was compared.", "A partly filled 5f shell has several states in r²SCAN, and a calculation can end in one that is up to 0.1 eV per atom above the lowest, with another gap and another ranking of the magnetic orders. In our tests, r²SCAN's volumes for metals with moments on uranium ran from 4% too small to 7% too large. In our tests against measurement, r²SCAN bound U₂N₃ too strongly, by 0.12 to 0.15 eV per atom, though it had UN's formation energy right.", "The moments on uranium are the spins alone, without the orbital moment, which opposes the spin and is usually as large or larger. The real moments on uranium, and their order, may be quite different, and in many such metals they vanish.", "Thorium and uranium have no stable isotopes, so this crystal is radioactive.", "r²SCAN can give a metal moments that are too large, or that the real one lacks, and can choose the wrong order."], "caution": "Some of these results are doubtful; see the notes after them.", "structure": {"cell": {"a": 7.365, "c": 18.104}, "sites": [["Sr", "3a", 0, 0, 0], ["Sr", "9e", 0.5, 0, 0], ["Th", "9d", 0.5, 0, 0.5], ["U", "3b", 0, 0, 0.5], ["N", "6c", 0, 0, 0.2358], ["N", "18h", 0.1576, 0.8424, 0.5678]], "relaxed_in": "r²SCAN", "before_relaxation": {"source": "a calculated one from the Alexandria database", "space_group": "R-3m", "cell": {"a": 7.385, "c": 18.156}, "sites": [["Sr", "3a", 0, 0, 0], ["Sr", "9e", 0.5, 0, 0], ["Th", "9d", 0.5, 0, 0.5], ["U", "3b", 0, 0, 0.5], ["N", "6c", 0, 0, 0.2351], ["N", "18h", 0.1568, 0.8432, 0.5671]]}}, "values": {"formation_energy_eV_per_atom": -1.498, "energy_above_hull_meV_per_atom": 9, "cohesive_energy_eV_per_atom": 5.8, "band_gap_eV": 0.0, "states_at_fermi_level_per_eV_per_atom": 0.32, "unenhanced_sommerfeld_coefficient_mJ_per_K2_per_mol_of_atoms": 0.75, "density_g_per_cm3": 8.18, "volume_Å3_per_atom": 17.72, "magnetic_order": "ferromagnetic", "kind_of_order_is_decided_in_this_method": false, "net_moment_μB_per_formula_unit": 1.26, "formation_energy_with_spin_orbit_eV_per_atom": -1.509, "band_gap_with_spin_orbit_eV": 0.0, "states_at_fermi_level_with_spin_orbit_per_eV_per_atom": 0.32, "dimensions_of_bonding": 3, "is_polar": false, "nearest_neighbours_Å": {"U–N": 2.36, "Th–N": 2.47, "Sr–N": 2.74}, "neighbours": {"Sr1": "6 N at 2.87 Å [SrN₆ octahedron, angles 85 to 95°]", "Sr2": "6 N (4 at 2.74 and 2 at 2.76 Å) [SrN₆ octahedron, angles 79 to 101°]", "Th": "6 N (2 at 2.47 and 4 at 2.51 Å), 4 Th at 3.68 Å, 2 U at 3.68 Å and 6 Sr at 3.69 Å [ThN₆ octahedron, angles 79 to 101°]", "U": "6 N at 2.36 Å, 6 Th at 3.68 Å and 6 Sr at 3.69 Å [UN₆ octahedron, angles 85 to 95°]", "N1": "3 Th at 2.47 Å and 3 Sr at 2.76 Å", "N2": "1 U at 2.36 Å, 2 Th at 2.51 Å and 3 Sr (2 at 2.74 and 1 at 2.87 Å)"}, "shortest_distances_of_other_pairs_Å": {"Sr–Sr": 3.68}, "lowest_mixture_of_other_formulas": [{"formula": "Sr3Th2UN6", "space_group": "C2/m", "share_of_atoms": 0.75, "formation_energy_eV_per_atom": -1.498, "structure_is_from": "Alexandria"}, {"formula": "SrThN2", "space_group": "R-3m", "share_of_atoms": 0.25, "formation_energy_eV_per_atom": -1.535, "structure_is_by_analogy": true}], "energy_above_that_mixture_meV_per_atom": 9}, "notes_on_the_results": {"notes": ["Through its 6 N, Sr1 shares edges with 6 Sr and 6 Th, and corners with 6 U. Through its 6 N, Sr2 shares edges with 6 Sr, 4 Th and 2 U, and corners with 6 Th. Through its 6 N, Th shares edges with 6 Sr, 4 Th and 2 U, and corners with 6 Sr. Through its 6 N, U shares edges with 6 Sr and 6 Th, and corners with 6 Sr.", "The magnetic order is undecided, since the lowest states are too close to rank with confidence.", "Its Fermi level lies about 0.6 eV above a gap of about 0.4 eV, with 1 electron between them for every 16 atoms. DFT can miss strong correlation in the 5f bands of uranium, so the real states at the Fermi level may be quite different."]}, "run_times": {"relaxation_and_ground_state": ["The learned potential PET-OMat, first guess at the structure, which DFT may not use (16 atoms): 10 s on 4 vCPUs (AMD EPYC).", "r²SCAN single point, 3 runs (16 atoms): from 11 s (196 k-points, light settings) to 34 s (50 k-points, spin-polarised) on 4 vCPUs (Intel Xeon), summing to 57 s.", "r²SCAN single point, 10 runs (spin-polarised): from 10 s (16 atoms, 4×4×4 k-mesh, light settings) to 5.1 min (32 atoms, 512 k-points) on 16 vCPUs, summing to 10 min.", "r²SCAN relaxation (16 atoms, 5×5×5 k-mesh, spin-polarised, 7 steps): 82 s on 16 vCPUs (Intel Xeon).", "r²SCAN single point with band energies (16 atoms, 1,024 k-points, bands at 101 k-points, spin-polarised): 1.7 min on 16 vCPUs (Intel Xeon).", "r²SCAN single point with density of states (16 atoms, 4×4×4 k-mesh, 8×8×8 k-mesh for the density of states, spin-polarised): 16 s on 16 vCPUs (Intel Xeon).", "r²SCAN+SOC single point with density of states (16 atoms, 4×4×4 k-mesh, 8×8×8 k-mesh for the density of states): 51 s on 16 vCPUs (Intel Xeon).", "Together these used 3.8 vCPU-hours."]}}